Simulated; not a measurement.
{"formula": "Pd2Pt3Zn2", "space_group": "C2/m", "property": "electric field gradients and quadrupole couplings", "method": {"name": "r²SCAN", "program": "our DFT code", "known_error": "These runs use's own PAW data, which differ from the ground state's."}, "notes": ["The gradients are for atoms at rest. Vzz is the tensor's principal value of largest size. A coupling is the size of eQVzz/h, for the isotope's tabulated quadrupole moment Q (Stone, IAEA, INDC(NDS)-0833, 2021). A site's number counts its element's sites in the structure's order.", "Spin–orbit coupling is left out, which can move the gradients at and beside Pt. In our tests it moved some heavy elements' by next to nothing, and Bi's in Bi₂Se₃ by over half."], "caution": "Some of these results are doubtful; see the notes after them.", "structure": {"cell": {"a": 8.76, "b": 3.904, "c": 6.001, "beta": 96.46}, "sites": [["Pd", "4i", 0.4199, 0, 0.296], ["Pt", "2a", 0, 0, 0], ["Pt", "4i", 0.2888, 0, 0.8431], ["Zn", "4i", 0.1387, 0, 0.4218]], "relaxed_in": "r²SCAN", "starting_structure": "a calculated one from the Alexandria database"}, "values": {"sites": {"Pd": {"Vzz_1e21_V_per_m2": -2.26, "asymmetry": 0.19, "isotope": "105Pd", "quadrupole_coupling_size_MHz": 36.1, "highest_NQR_line_MHz": 10.7}, "Pt1": {"Vzz_1e21_V_per_m2": 1.99, "asymmetry": 0.84, "Vzz_axis": "at 54° to its shortest bond (to Zn)"}, "Pt2": {"Vzz_1e21_V_per_m2": 3.2, "asymmetry": 0.45, "Vzz_axis": "at 48° to its shortest bond (to Zn)"}, "Zn": {"Vzz_1e21_V_per_m2": 2.46, "asymmetry": 0.45, "isotope": "67Zn", "quadrupole_coupling_size_MHz": 7.26, "highest_NQR_line_MHz": 2.1}}}, "ground_state": {"method": "r²SCAN", "program": "our DFT code", "energy_above_hull_meV_per_atom": 49, "magnetic_order": "none"}, "notes_on_the_results": {"notes": ["At Pt1, a coarser mesh of k-points changes the gradient by 6%.", "By Löwdin's projections in our DFT code, Pt1's d orbitals hold 9.08 electrons, and dxy + dx²−y² − (dxz + dyz)/2 − dz² is +0.09, with z along the axis of Vzz; Pt2's d orbitals hold 9.15 electrons, and dxy + dx²−y² − (dxz + dyz)/2 − dz² is −0.05, with z along the axis of Vzz. These counts move charge from anions to cations, so they compare only between sites with like neighbours, and to about 0.03 electron. A positive imbalance makes Vzz more positive, but uneven p orbitals, which aren't counted, often outweigh it.", "The gradient at Pd, Pt1 and Pt2 is what is left of large parts that cancel. In our repeats of gradients over 0.3 × 10²¹ V/m² that passed our other checks, our DFT code's and VASP's sizes differed by over a quarter at 3 of 36 sites of Pd.", "At Pd and Zn, a coarser mesh of k-points may change the gradient by up to a quarter, or by 0.04 × 10²¹ V/m² where it is small.", "We haven't compared a gradient at Pt1 and Pt2 with measurement, so the known error doesn't cover it.", "Where the asymmetry is near 1, Vzz's sign and axis say little."]}, "run_times": {"this_property": ["Our DFT code, r²SCAN single point with electric field gradients (7 atoms, 4,200 k-points): 22 s on 16 vCPUs (Intel Xeon).", "Our DFT code, r²SCAN single point with electric field gradients on a coarser k-mesh as a check (7 atoms, 1,944 k-points): 1.7 min on 4 vCPUs (Intel Xeon).", "Our DFT code, r²SCAN single point (7 atoms, 972 k-points): 18 s on 16 vCPUs (AMD EPYC).", "Together these used 17 vCPU-minutes."]}}